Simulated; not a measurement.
{"formula": "Y6SnSe5", "space_group": "C2/m", "property": "electric field gradients and quadrupole couplings", "method": {"name": "r²SCAN+rVV10", "program": "dft", "known_error": "In our tests on 74 crystals, 83 quadrupole couplings of various elements lay typically 10% from the measured ones, and within 25% four times in five, though small ones can be far off."}, "notes": ["The gradients are for atoms at rest. Vzz is the tensor's principal value of largest size. A site's number counts its element's sites in the structure's order.", "Spin–orbit coupling is left out, which can move the gradients at and beside Sn. In our tests it moved some heavy elements' by next to nothing, and Bi's in Bi₂Se₃ by over half."], "caution": "Some of these results are doubtful; see the notes after them.", "values": {"sites": {"Y1": {"Vzz_1e21_V_per_m2": -4.45, "asymmetry": 0.02}, "Y2": {"Vzz_1e21_V_per_m2": -4.47, "asymmetry": 0.02}, "Sn": {"Vzz_1e21_V_per_m2": null}, "Se1": {"Vzz_1e21_V_per_m2": -2.52, "asymmetry": 0.51, "Vzz_axis": "at 89° to its shortest bond (to Y)"}, "Se2": {"Vzz_1e21_V_per_m2": 1.97, "asymmetry": 0.06, "Vzz_axis": "at 52° to its shortest bond (to Y)"}, "Se3": {"Vzz_1e21_V_per_m2": -1.63, "asymmetry": 0.86, "Vzz_axis": "at 62° to its shortest bond (to Y)"}}}, "structure": {"cell": {"a": 7.144, "b": 12.357, "c": 7.131, "beta": 109.47}, "sites": [["Y", "4i", 0.2533, 0, 0.747], ["Y", "8j", 0.2465, 0.3314, 0.7452], ["Sn", "2a", 0, 0, 0], ["Se", "2d", 0, 0.5, 0.5], ["Se", "4g", 0, 0.3328, 0], ["Se", "4h", 0, 0.1653, 0.5]], "relaxed_in": "r²SCAN+rVV10", "starting_structure": "a calculated one from the Alexandria database"}, "ground_state": {"method": "r²SCAN+rVV10", "program": "dft", "energy_above_hull_meV_per_atom": 4, "magnetic_order": "none"}, "notes_on_the_results": {"notes": ["In 10²¹ V/m², Vzz comes out as +0.14 (asymmetry 0.01) at Sn. That isn't given as a value, since it changes much with the k-points.", "At Se1, a coarser mesh of k-points changes the gradient by 6%.", "By Löwdin's projections, Se1's p orbital along the axis of Vzz holds 1.57 electrons, and the two across it 1.56 each on average; Se2's p orbital along the axis of Vzz holds 1.56 electrons, and the two across it 1.57 each on average; Se3's p orbital along the axis of Vzz holds 1.56 electrons, and the two across it 1.56 each on average. These counts move charge from anions to cations, so they compare only between sites with like neighbours, and to about 0.03 electron. In our tests an imbalance of under 0.2 electron followed the gradient poorly.", "At Y1 and Y2, a coarser mesh of k-points may change the gradient by up to a quarter, or by 0.04 × 10²¹ V/m² where it is small.", "Where the asymmetry is near 1, Vzz's sign and axis say little."]}, "run_times": {"this_property": ["r²SCAN+rVV10 single point with electric field gradients, 2 runs (12 atoms): 17 s (288 k-points) and 24 s (9×9×9 k-mesh) on 16 vCPUs (AMD EPYC).", "r²SCAN+rVV10 single point (12 atoms, 288 k-points): 25 s on 16 vCPUs (AMD EPYC).", "Together these used 18 vCPU-minutes."]}}